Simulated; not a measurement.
{"formula": "Ca3Pb", "space_group": "Pm-3m", "property": "electric field gradients and quadrupole couplings", "method": {"name": "r²SCAN", "program": "dft", "known_error": "In our tests on 74 crystals, 83 quadrupole couplings of various elements lay typically 10% from the measured ones, and within 25% four times in five, though small ones can be far off."}, "notes": ["The gradients are for atoms at rest. Vzz is the tensor's principal value of largest size. A coupling is the size of eQVzz/h, for the isotope's tabulated quadrupole moment Q (Stone, IAEA, INDC(NDS)-0833, 2021).", "Spin–orbit coupling is left out, which can move the gradients at and beside Pb. In our tests it moved some heavy elements' by next to nothing, and Bi's in Bi₂Se₃ by over half."], "caution": "The crystal's structure or ground state is in some doubt; see the notes after the results.", "structure": {"cell": {"a": 5.04}, "sites": [["Ca", "3c", 0, 0.5, 0.5], ["Pb", "1a", 0, 0, 0]], "relaxed_in": "r²SCAN", "starting_structure": "a calculated one from the Materials Project"}, "values": {"sites": {"Ca": {"Vzz_1e21_V_per_m2": -0.71, "asymmetry": 0.0, "Vzz_axis": "along ⟨100⟩", "isotope": "43Ca", "quadrupole_coupling_size_MHz": 0.696, "highest_NQR_line_MHz": 0.149}, "Pb": {"Vzz_1e21_V_per_m2": 0.0}}}, "ground_state": {"method": "r²SCAN", "program": "dft", "energy_above_hull_meV_per_atom": 53, "magnetic_order": "none"}, "notes_on_the_results": {"notes": ["Among the atoms of Ca, Vzz lies along 3 different directions.", "The remaining notes are on the crystal's structure and ground state.", "Only estimates put some other structures of this formula higher, so one may still be lower. They rest partly on a stored DFT result in the DFT code's r²SCAN+rVV10, shifted by a fit to the scale of the DFT code's r²SCAN, and partly on a structure that a learned potential relaxed, and DFT didn't.", "The ground state's bands, in r²SCAN, touch or overlap only slightly, and that functional can close a real gap.", "Spin–orbit coupling takes the ground state's density of states at the Fermi level from 0.07 to 0.02 per eV per atom."]}, "run_times": {"this_property": ["r²SCAN single point with electric field gradients (4 atoms, 500 k-points): 4 s on 4 vCPUs (AMD EPYC)."]}}